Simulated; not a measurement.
{"formula": "Mg6Cd2Ga", "space_group": "P-62m", "property": "optical response and colour of a metal", "method": {"name": "r²SCAN", "program": "dft", "known_error": "In our tests on 21 metals, its reflectance near 633 nm missed the measured one by 4 percentage points in the median, but by 19 to 28 in copper, TiN and AuAl₂, and in an earlier test by 38 in VN."}, "notes": ["The spectrum is that of independent particles, without local fields or spin–orbit coupling. The free electrons' damping isn't calculated, but taken as 0.1 eV. The transitions between bands are smeared by 0.1 eV, and their lifetimes, which would smooth peaks and dips, are left out.", "A reflectance is a flat surface's at normal incidence, and the colour is that of its mirror reflection in daylight. They and ε are means over polarisations. The film is free-standing and has that mean ε, and the sunlight is AM1.5G. The sphere is far smaller than the wavelength, and a value for a range is a mean over photon energy.", "The lowest plasmon is taken as the first energy at which ε₁ rises through zero with an ε₂ under 2, or under 5 if that zero is sharp. The strongest peak of energy loss can lie far higher. Over 8 eV ε₁ often grazes zero, so the plasmon can be many eV wide, and another zero could have counted. Its energy hasn't been tested against measurement."], "caution": "The crystal's structure or ground state is in some doubt; see the notes after the results.", "values": {"unscreened_plasma_energy_of_free_electrons_eV": 5.48, "least_unscreened_plasma_energy_over_polarisations_eV": 4.99, "polarisation_of_plasmon_and_onset": "along c", "lowest_plasmon_eV": 10.82, "interband_onset_eV": null, "reflectance_percent": {"450 nm": 83, "550 nm": 82, "633 nm": 81, "650 nm": 81}, "permittivity_at_633_nm": {"ε1": -32, "ε2": 27}, "interband_ε2": {"0.5 eV": 97, "0.75 eV": 72, "1 eV": 54, "1.25 eV": 67, "1.5 eV": 54, "2 eV": 25, "3 eV": 6.7, "5 eV": 1.3}, "plasmonic_quality_−ε1/ε2_at_633_nm": 1.2, "colour_CIELAB": {"L*": 93, "a*": 0, "b*": -1, "C*": 1}, "sunlight_absorbed_by_an_opaque_piece_percent": 20, "daylight_through_a_10_nm_film_percent": 14, "width_of_hyperbolic_range_eV": 0.0, "absorption_of_a_small_sphere_in_water_um2_per_um3": {"400 to 700 nm": 6.6, "700 to 1350 nm": 1.9}, "mean_interband_ε2_from_800_to_2500_nm": 68}, "structure": {"cell": {"a": 8.089, "c": 3.318}, "sites": [["Mg", "3f", 0.2783, 0, 0], ["Mg", "3g", 0.628, 0, 0.5], ["Cd", "2c", "1/3", "2/3", 0], ["Ga", "1b", 0, 0, 0.5]], "relaxed_in": "r²SCAN", "starting_structure": "a calculated one from the Alexandria database"}, "ground_state": {"method": "r²SCAN", "program": "dft", "energy_above_hull_meV_per_atom": 0, "magnetic_order": "none"}, "notes_on_the_results": {"notes": ["The free electrons' plasma energy is 5.48 eV (5.0 across c and 6.4 along c). The plasmon is given for light polarised along c, where the crystal conducts best. With the transitions between bands, the lowest plasmon lies at 10.82 eV, where that polarisation's ε₁ rises through zero and ε₂, with the free electrons' part, is 0.24.", "For light polarised along c, the ε₂ of the transitions between bands is already over 1 at 0.3 eV, the lowest energy that is looked at, so no onset is given. A clear window, in which it stays under 1 just above the plasmon, is looked for only where the plasmon lies under 5 eV.", "The absorption of a small sphere of it in water has no strong, clear peak between 0.5 and 5 eV, but rises to 177 μm² per μm³ by 5 eV. The sphere's plasmon needs ε₁ near −3.5 and a small ε₂.", "From 0.95 eV to 1.30 eV, ε₁ is negative for one polarisation and positive for another. But to count as hyperbolic it has to be larger in size than ε₂ in both, and no such range is 0.05 eV wide. Within that stretch it comes nearest at 1.12 eV, where ε is 19 + 61i across c and −68 + 56i along c.", "The remaining notes are on the crystal's structure and ground state.", "The crystal's relaxation moved far from the starting structure."]}, "run_times": {"this_property": ["r²SCAN single point with independent-particle optics (9 atoms, 351 k-points, 113 bands, k·p interpolation between the k-points): 1.7 min on 4 vCPUs (Intel Xeon)."]}}